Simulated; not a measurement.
{"formula": "GaAlO3", "space_group": "R32", "property": "Seebeck coefficient against doping and temperature", "of": {"carriers": "holes"}, "method": {"name": "Boltzmann equation at a constant relaxation time, on r²SCAN's bands with spin–orbit coupling", "program": "The DFT code and BoltzTraP2 26.3.1"}, "notes": ["BoltzTraP2 interpolated the bands from 175 k-points that symmetry leaves distinct, and misses further points near the edges by about 1 meV.", "Each mass is that of one parabolic band with as many holes and the same conductivity or Seebeck coefficient.", "The values without an axis are for grains of all orientations side by side.", "While one sign of carrier conducts, the coefficient depends on how the relaxation time changes with energy, and not on its length. The second set of values has scattering in proportion to the density of states, which in doped crystals missed measurements by more, nearly always falling short, and sometimes had the wrong sign.", "Doping only moves the Fermi level in the static crystal's bands, which is crude at 10²¹ per cm³. Phonon drag and polarons are left out, and whether the crystal can be so doped or so heated isn't calculated.", "The remaining notes are on the crystal's structure and ground state.", "The gap in r²SCAN is typically 20 to 30% too narrow, by our tests."], "caution": "Some of these results are doubtful; see the notes after them.", "structure": {"cell": {"a": 4.876, "c": 13.212}, "sites": [["Ga", "6c", 0, 0, 0.1043], ["Al", "6c", 0, 0, 0.3971], ["O", "9d", 0.3165, 0, 0], ["O", "9e", 0.7055, 0, 0.5]], "relaxed_in": "r²SCAN", "starting_structure": "an ordered model of a disordered alloy, made by putting other elements into a structure from the Materials Project or the Crystallography Open Database and relaxing it with the learned potential PET-OMat"}, "values": {"net_doping_per_cm3": [1e+18, 1e+19, 1e+20, 1e+21], "seebeck_coefficient_microvolt_per_K": {"300 K": [745, 547, 350, 165], "600 K": [834, 636, 438, 245], "900 K": [876, 678, 480, 283]}, "seebeck_coefficient_with_scattering_by_density_of_states_microvolt_per_K": {"300 K": [678, 480, 288, 133], "600 K": [784, 586, 389, 199], "900 K": [830, 632, 434, 238]}, "seebeck_coefficient_by_axis_microvolt_per_K": {"a": {"300 K": [738, 540, 343, 159], "600 K": [830, 632, 434, 242], "900 K": [873, 674, 476, 280]}, "c": {"300 K": [761, 563, 366, 178], "600 K": [843, 645, 446, 251], "900 K": [882, 684, 486, 289]}}, "conductivity_over_relaxation_time_1e18_per_ohm_m_s": {"300 K": [0.011, 0.11, 1.0, 9.2], "600 K": [0.0086, 0.086, 0.85, 8.2], "900 K": [0.0074, 0.074, 0.74, 7.2]}, "conductivity_over_relaxation_time_by_axis_1e18_per_ohm_m_s": {"a": {"300 K": [0.011, 0.11, 1.1, 9.2], "600 K": [0.0085, 0.084, 0.84, 8.0], "900 K": [0.0071, 0.071, 0.71, 6.9]}, "c": {"300 K": [0.0098, 0.098, 0.97, 9.2], "600 K": [0.0088, 0.088, 0.88, 8.6], "900 K": [0.0078, 0.078, 0.78, 7.7]}}, "fermi_level_below_the_valence_band_top_eV": {"300 K": [-0.16, -0.1, -0.04, 0.03], "600 K": [-0.38, -0.26, -0.14, -0.01], "900 K": [-0.62, -0.44, -0.26, -0.08]}, "conductivity_mass_in_electron_masses": {"300 K": [2.7, 2.7, 2.7, 3.1], "600 K": [3.3, 3.3, 3.3, 3.4], "900 K": [3.8, 3.8, 3.8, 3.9]}, "seebeck_mass_in_electron_masses": {"300 K": [7.0, 7.0, 7.0, 7.0], "600 K": [7.0, 7.0, 7.0, 7.0], "900 K": [6.5, 6.5, 6.5, 6.4]}, "highest_power_factor_over_relaxation_time_1e10_W_per_m_K2_s": {"300 K": 25, "600 K": 49, "900 K": 57}, "doping_at_that_power_factor_per_cm3": {"300 K": 1e+21, "600 K": 1e+21, "900 K": 1e+21}, "seebeck_coefficient_at_that_power_factor_microvolt_per_K": {"300 K": 165, "600 K": 245, "900 K": 283}, "gap_of_these_bands_eV": 4.95}, "ground_state": {"method": "r²SCAN", "program": "dft", "energy_above_hull_meV_per_atom": 20, "magnetic_order": "none"}, "notes_on_the_results": {"notes": ["The bands have a gap of 4.95 eV, against a gap of 4.96 eV without spin–orbit coupling.", "Within 0.3 eV of their top, the valence bands have maxima at a point near k = (0.15, 0.15, 0) (6 valleys), at a point near k = (0, 0, 0.56) (2 valleys, with one spin, 0.13 eV lower), at Γ (one valley, with one spin, 0.15 eV lower), at a point near k = (0, 0, 0.59) (2 valleys, with one spin, 0.15 eV lower) and further off at other points. Here k is in the reciprocal axes of the conventional cell. Valleys with a barrier of under 15 meV between them count as one. Where the coupling parts the spins, a valley that is named for a point may lie beside it.", "The highest power factor is sought among the dopings of 10¹⁷ to 10²¹ per cm³ that give the coefficient the carriers' own sign, and leave the Fermi level within 0.5 eV of the gap. At 300, 600 and 900 K it is still rising at one of those limits."], "on_the_method": {"known_error": "In our only tests with gaps over 1 eV in r²SCAN, on three oxides and TiCoSb, whose gaps reach 2.2 eV, it fell short of all 14 measured coefficients, typically by a third."}}, "run_times": {"this_property": ["r²SCAN+SOC single point with band energies, 2 runs (10 atoms, 100 k-points): 8 s (bands at 49 k-points) and 10 s (bands at 140 k-points) on 16 vCPUs (AMD EPYC).", "r²SCAN+SOC single point with band energies (10 atoms, 100 k-points, bands at 18 k-points): 13 s on 4 vCPUs (AMD EPYC).", "BoltzTraP2, band interpolation and Boltzmann transport (10 atoms, 16 bands, 175 irreducible k-points): 12 s on 4 vCPUs (AMD EPYC).", "BoltzTraP2, band interpolation and search for valleys (10 atoms, 16 bands, 175 irreducible k-points): 5 s on 4 vCPUs (AMD EPYC).", "Together these used 6.8 vCPU-minutes."]}}